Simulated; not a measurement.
{"property": "capture of carriers at a defect's level", "host": "β-Si₃N₄", "formula": "Si3N4", "space_group": "P6_3/m", "defect": "Re on a site of Si", "symbol": "Re_Si", "level": "(-1/-2)", "method": "Every value is calculated by DFT, and not measured, in our plane-wave PAW DFT code. Each is under its method's name: the screened hybrid HSE06; DD-r²SCAN, which is r²SCAN with a share of 1/ε∞ = 0.248 of unscreened exact exchange; the middle-range hybrid HISS; or plain r²SCAN, whose gap is too narrow. The cell has 168 sites, on r²SCAN's lattice, with one mean-value k-point and smooth cutoffs centred on 480 eV (HSE06 and HISS) and 510 eV (DD-r²SCAN and r²SCAN). Each charge's start came from a search of many sites, shapes and spins in r²SCAN and HSE06. HSE06 relaxed those starts. To find two states that a downhill path joins, one charge's structure is then given the other charge and relaxed. Each method relaxed both states at those spins, and followed each along the line through the minima, with closed shells kept unpolarised. Lower electronic states were searched for at both minima's structures, and not at the other points. The points take a looser SCF tolerance than the default, which moved a test's energy by under 0.2 meV. Where the carrier leaves its orbital on the defect, the difference of the two curves is extended as a straight line. Levels have Kumagai and Oba's correction (Phys. Rev. B 89, 195205), and count from that method's own band edges. The ions beyond the cell are added, as a second vibration that a point charge displaces, to the relaxation energies, Huang–Rhys factors, light, barriers and cross-sections. Cross-sections follow Alkauskas, Yan and Van de Walle (Phys. Rev. B 90, 075202), on each method's anharmonic curves. All take HSE06's electron–phonon coupling with the bands within 26 meV of the edge, uncorrected for the cell's charge, and a point charge's Sommerfeld factor at HSE06's harmonic mean mass. That analysis is by our own code. There is no spin–orbit coupling, dispersion term, vibrational entropy or narrowing of the gap by vibrations.", "lab_check": {"result": "This kind missed most of the marks that were set before it was compared with measurements. Only its levels passed. The figures are HSE06's, mostly for Si, Ge and GaN, and no gate oxide or silicon nitride was checked.", "levels": "Passed in HSE06 and DD-r²SCAN, and missed in the other two. 55 of 57 were found, and missed by 0.13 eV on average (10% of the gap), and by up to 0.67. DD-r²SCAN's missed by 0.13, HISS's by 0.18 and r²SCAN's by 0.28. Differences within a host missed by 0.14 eV, which is 90% of their mean size, though those over 0.2 eV had the right sign in 93% of pairs. The only three in oxides (Ga₂O₃ and ZnO) were all about 0.4 eV too shallow (34 to 71% of their depth). HSE06's gaps of GaN and AlN are 8% too narrow, and the other hybrids' 5 to 16% too wide. Oxides' gaps may be further off.", "relaxation_energies": "Missed. 20 were too large by 0.17 eV on average (53% of the measured mean), as an offset and not a factor, and the other hybrids' were larger still. In GaN about 0.07 eV of that comes from how the measured ones are defined. Changes within a host were good to 28%, and those over 0.1 eV had the right sign in 96% of pairs. Ten phonon energies were 37% too low, largely as they leave out the ions beyond the cell.", "light": "Missed. All 16 energies were too low, by 0.45 eV on average (17%; DD-r²SCAN's missed by 12% and HISS's by 11%) and by up to 1.3 in ZnO, though changes over 0.2 eV within a host all had the right sign. Ten widths in GaN were within 11% on average, but their order was unreliable.", "cross_sections": "Missed badly. 30 of 44 got a value. The 16 that release under three times their relaxation energy were off by a median factor of 10, and by up to 10⁵. The other 14 were off by a median factor of about 6,000, and by up to 10¹⁰ or more, nearly all too low, as were all 7 at attractive centres.", "barriers": "Missed. The cross-sections' own had a value for only 11, which missed by 0.02 eV on average, or as much as their size. Of the 16 classical barriers on the curves, 8 were under 0.1 eV, and the rest were 0.12 to 2.3 eV. So a high barrier or a small cross-section here doesn't show that the real capture is slow."}, "known_error": "A random sample, of 69 levels of 25 defects, was repeated in HSE06 in a cell about twice as large, at one k-point. In gaps over 2 eV the levels moved by 0.3% of the gap on average, the relaxation energies by 1.5% of their mean and the barriers by 5% of theirs. In narrower gaps those were 1.3%, 7% and 27%, the last mostly in a few cases. Cross-sections typically moved under twofold, but at worst by over 10⁵ (in Ge). By the later, fuller set of those repeats, about one in nine distances between the minima, and one in seven Huang–Rhys factors, moved by 10% or more. Searching 26 crossings in all coordinates changed their barriers by about 20% of their mean, and lowered 5 by over 0.1 eV. In a small cell, VASP's HSE06 repeated 172 sums of the two relaxation energies to 0.3% of their mean in the wider gaps, and to 0.5% in the narrower. In one more it ended in another electronic state, and was 55% higher. A barrier that rests on an extended curve is rough. Searching 47 defects again, with three times the random moves, found a state that was over 0.1 eV lower at 5 of their 154 stable charges (3%), all in oxides.", "definitions": "Q is the mass-weighted distance along the straight line from the higher charge's minimum (x = 0) to the lower's (x = 1). A charge's relaxation energy is its energy at the other's structure above its own minimum. Its phonon energy is from the cell's curvature along Q about that minimum, and its Huang–Rhys factor counts the phonons in its relaxation. A barrier on the curves is the least classical energy at which the two states meet, with the carrier at its band's edge. Tunnelling or a crossing off the line can make a real activation energy far lower, and a repulsive centre's field adds to it. Marcus's is (released − λ)²/4λ, for the mean relaxation energy λ, where the two are within twofold. A capture is inverted if it releases more than the final charge's relaxation energy. Light's energies are vertical ones, between the level and that band's edge. They're given where they lie in the gap and both charges keep the carrier on the defect, and don't show that it glows. A width is at half height, for a Gaussian. It takes one vibration along the line for all those in the cell, and so is narrower than they would give wherever soft and stiff ones both take part. A cross-section is for direct capture by many phonons alone, into one final structure, and is the coefficient over √(3kT/m), with the density-of-states mass. It leaves out capture through excited or hydrogen-like states, other vibrations, Auger capture and light, so a real one can be far larger. The carrier is taken to be in its band, though many oxides trap holes by themselves. A host's atom between the sites, with an empty site beside it, has sometimes just swung aside by about 1 Å, with its bonds whole. A small v is a vacancy.", "notes_with_values_in_HSE06_unless_they_name_another_method": ["Some of these results are doubtful; see the notes after them."], "band_gap_eV": {"HSE06": 5.77, "DD-r²SCAN": 6.95, "HISS": 6.62, "r²SCAN": 4.99}, "level_above_valence_band_eV": {"HSE06": 4.99, "DD-r²SCAN": 5.56, "HISS": 5.63, "r²SCAN": 4.34}, "distance_between_the_minima_u½Å": {"HSE06": 3.38, "DD-r²SCAN": 3.49, "HISS": 3.03, "r²SCAN": 3.85}, "longest_move_of_an_atom_Å": {"HSE06": 0.23, "DD-r²SCAN": 0.23, "HISS": 0.2, "r²SCAN": 0.26}, "part_of_each_relaxation_energy_from_ions_beyond_the_cell_eV": 0.21, "states": [{"charge": -1, "net_spin_μB": 0, "structure_in_HSE06": "One Re lies 0.43 Å from a 4-fold site of Si, with 5 N at 1.89 to 2.52 Å.", "relaxation_energy_eV": {"HSE06": 0.96, "DD-r²SCAN": 1.03, "HISS": 0.97, "r²SCAN": 0.99}, "phonon_energy_meV": {"HSE06": 25, "DD-r²SCAN": 25, "HISS": 27, "r²SCAN": 23}, "Huang_Rhys_factor": {"HSE06": 32.0, "DD-r²SCAN": 34.0, "HISS": 30.0, "r²SCAN": 36.0}}, {"charge": -2, "net_spin_μB": 1, "structure_in_HSE06": "One Re lies 0.60 Å from a 4-fold site of Si, with 5 N at 1.94 to 2.42 Å and 1 Si at 2.47 Å.", "relaxation_energy_eV": {"HSE06": 0.76, "DD-r²SCAN": 0.83, "HISS": 0.8, "r²SCAN": 0.75}, "phonon_energy_meV": {"HSE06": 22, "DD-r²SCAN": 23, "HISS": 24, "r²SCAN": 21}, "Huang_Rhys_factor": {"HSE06": 27.0, "DD-r²SCAN": 29.0, "HISS": 26.0, "r²SCAN": 27.0}}], "electron_capture": {"reaction": "Re_Si(-1) + e⁻ → Re_Si(-2)", "centre": "repulsive", "energy_released_eV": {"HSE06": 0.78, "DD-r²SCAN": 1.39, "HISS": 1.0, "r²SCAN": 0.64}, "barrier_rests_on_an_extended_curve_in": "HSE06, DD-r²SCAN, HISS and r²SCAN", "barrier_on_the_curves_eV": {"HSE06": 0.0, "HISS": 0.01, "r²SCAN": 0.01}, "Marcus's_barrier_eV": {"HSE06": 0.0, "DD-r²SCAN": 0.06, "HISS": 0.0, "r²SCAN": 0.01}, "emitted_light_eV": {"DD-r²SCAN": 0.56, "HISS": 0.2}, "absorbed_light_that_frees_the_carrier_eV": {"HSE06": 1.74, "DD-r²SCAN": 2.42, "HISS": 1.97, "r²SCAN": 1.63}, "direct_multiphonon_cross_section_at_300_K_cm²": {"HSE06": 2.3e-17, "DD-r²SCAN": 1.9e-18, "HISS": 1.4e-17, "r²SCAN": 2.4e-17}, "its_range_among_the_hybrids_in_decades": 1.1, "in_HSE06": {"coupling_eV_per_u½Å": 0.022, "coupling_taken_at": "Re_Si(-2)", "Sommerfeld_factor_at_300_K": 0.0019, "coefficient_at_300_K_cm³_per_s": 3.2e-10, "cross_section_cm²": {"150 K": 3.9e-18, "450 K": 4.8e-17}, "its_activation_energy_near_300_K_eV": 0.05}}, "hole_capture": {"reaction": "Re_Si(-2) + h⁺ → Re_Si(-1)", "centre": "attractive", "energy_released_eV": {"HSE06": 4.99, "DD-r²SCAN": 5.56, "HISS": 5.63, "r²SCAN": 4.34}, "barrier_on_the_curves_eV": {"HSE06": "over 2.5", "DD-r²SCAN": "over 2.5", "HISS": "over 2.5", "r²SCAN": "over 2.5"}, "Marcus's_barrier_eV": {"HSE06": "over 2.5", "DD-r²SCAN": "over 2.5", "HISS": "over 2.5", "r²SCAN": "over 2.5"}, "emitted_light_eV": {"HSE06": 4.03, "DD-r²SCAN": 4.54, "HISS": 4.66, "r²SCAN": 3.35}, "its_width_at_0_K_eV": {"HSE06": 0.5, "DD-r²SCAN": 0.51, "HISS": 0.52, "r²SCAN": 0.48}, "absorbed_light_that_frees_the_carrier_eV": {"HSE06": 5.75, "DD-r²SCAN": 6.39, "HISS": 6.43}, "doubts_on_the_cross_section": "In HSE06 the capture releases over three times its relaxation energy, where one vibration gives far too little, and other routes usually take over. An attractive centre often captures much faster through its hydrogen-like states.", "direct_multiphonon_cross_section_at_300_K_cm²": {"HSE06": "under 1e-24", "DD-r²SCAN": "under 1e-24", "HISS": "under 1e-24", "r²SCAN": "under 1e-24"}, "in_HSE06": {"coupling_eV_per_u½Å": 0.015, "coupling_taken_at": "Re_Si(-2)", "Sommerfeld_factor_at_300_K": 41.0}}, "agreement_between_methods": {"the_level_lies": {"in the gap's upper half": "HSE06, DD-r²SCAN, HISS and r²SCAN"}, "the_lower_barrier_on_the_curves_is": {"the electron's": "HSE06, DD-r²SCAN, HISS and r²SCAN"}, "the_electron's_capture_is": {"inverted": "HSE06, DD-r²SCAN and HISS", "not inverted": "r²SCAN"}, "the_hole's_capture_is": {"inverted": "HSE06, DD-r²SCAN, HISS and r²SCAN"}, "range_of_λ_among_the_hybrids_as_percent_of_its_mean": 7}, "atoms_in_HSE06": {"orbital_that_takes_the_carrier": "By Löwdin's projections at x = 0.5 and one k-point, which can make like atoms differ, it has 63% on Re1 (mostly d) and 7% on N1 (mostly p), and 1% on the half of the atoms that is furthest from the defect.", "bonds_and_near_distances_that_change_most_Å_from_-1_to_-2": ["Si1–Re1 2.760 → 2.473", "N4–Re1 2.112 → 2.221", "N5–Re1 2.515 → 2.421", "N2–Re1 1.977 → 2.055", "N3–Re1 1.977 → 2.054", "Si2–N1 1.692 → 1.637"], "columns": "atom | place at x = 0, in Å from the defect's middle | move to x = 1, in Å | moments at x = 0 and 1, in μB | Bader charges likewise", "nearest_atoms": ["Re1 | 0.00 0.00 0.00 | -0.05 0.19 0.00 | 0.00 0.69 | 1.49 1.14", "N1 | 0.61 1.79 0.00 | 0.16 0.16 0.01 | 0.00 0.02 | -2.09 -2.20", "N2 | -0.50 -0.87 -1.70 | -0.02 -0.05 0.04 | 0.00 0.05 | -2.17 -2.23", "N3 | -0.50 -0.87 1.70 | -0.02 -0.05 -0.04 | 0.00 0.05 | -2.17 -2.23", "N4 | 1.91 -0.91 0.00 | 0.01 0.08 0.00 | 0.00 0.01 | -2.16 -2.20", "N5 | -2.10 1.39 0.00 | -0.05 0.01 0.00 | 0.00 -0.01 | -2.35 -2.36", "Si1 | -0.84 2.63 0.00 | 0.07 -0.07 0.00 | 0.00 0.00 | 3.19 3.15", "Si2 | 2.24 2.25 0.00 | 0.13 0.07 0.00 | 0.00 0.01 | 3.19 3.20", "N6 | 2.07 3.97 0.00 | 0.16 0.07 0.00 | 0.00 0.01 | -2.40 -2.40"]}, "curves_in_HSE06": {"columns": "x | Q in u½Å | the cell's energy in eV above its own minimum, of Re_Si(-1) | of Re_Si(-2). Brackets mark a point that the curve leaves out, as one charge's electrons are changing their state there or before it, and a dash one that wasn't obtained.", "points": ["-1.66 | -5.61 | 2.607 | (3.683)", "-1.24 | -4.18 | 1.410 | (2.424)", "-0.83 | -2.80 | 0.613 | (1.524)", "-0.42 | -1.42 | 0.152 | (0.913)", "0.00 | 0.00 | 0.000 | (0.554)", "0.25 | 0.85 | 0.050 | 0.325", "0.50 | 1.69 | 0.197 | 0.149", "0.75 | 2.54 | 0.433 | 0.039", "1.00 | 3.38 | 0.757 | 0.000", "1.48 | 5.00 | 1.648 | 0.178", "1.86 | 6.28 | 2.658 | 0.652", "2.20 | 7.43 | 3.895 | 1.447", "2.52 | 8.53 | 5.475 | 2.647"]}, "host_crystal": {"primitive_cell_Å": ["0.0000 0.0000 -2.9061", "3.8027 -6.5865 0.0000", "-7.6055 0.0000 0.0000"], "supercell_matrix": [[0, 2, 1], [0, 1, -1], [-4, -1, 0]], "nearest_image_Å": 13.2, "means_over_directions_in_r²SCAN": {"optical_permittivity": 4.02, "static_permittivity": 7.75, "mean_longitudinal_optical_phonon_meV": 130}, "masses_of_one_band_and_valley_in_HSE06": {"electron": {"density_of_states": 0.71, "harmonic_mean": 0.47}, "hole": {"density_of_states": 1.0, "harmonic_mean": 0.96}}}, "notes_on_the_results": {"notes_with_values_in_HSE06_unless_they_name_another_method": ["This Re_Si(-2) lies 0.07 eV above the lowest that was found at that charge, and so is metastable. The level between the two charges' lowest states is at 4.92 eV from the valence band's edge.", "Re_Si(-2) is never the lowest charge (a negative U), by at least 0.59 eV: -1 and -3 are equal at 4.32 eV from the valence band's edge.", "In HSE06, HISS and r²SCAN the carrier changes its orbital on the defect between the minima. The curves keep to one orbital, so barriers beyond that change are less sure."]}, "run_times": ["HSE06 relaxation and search for lower electronic states in our DFT code, 4 runs (168 atoms): 17 to 41 s each on one H200.", "HSE06 in our DFT code: both charges' relaxations, the points of both curves, and the searches for lower electronic states (168 atoms): 204 s on one H200.", "HSE06 relaxation of the perfect supercell, and band edges in the primitive cell, in our DFT code (168 atoms): 27 s on one H200.", "HSE06 electron–phonon couplings with the band edges in our DFT code (168 atoms): 92 s on one H200.", "DD-r²SCAN in our DFT code: both charges' relaxations, the points of both curves, and the searches for lower electronic states (168 atoms): 269 s on one H200.", "DD-r²SCAN relaxation of the perfect supercell, and band edges in the primitive cell, in our DFT code (168 atoms): 17 s on one H200.", "HISS in our DFT code: both charges' relaxations, the points of both curves, and the searches for lower electronic states (168 atoms): 361 s on one H200.", "HISS relaxation of the perfect supercell, and band edges in the primitive cell, in our DFT code (168 atoms): 37 s on one H200.", "r²SCAN in our DFT code: both charges' relaxations, the points of both curves, and the searches for lower electronic states (168 atoms): 629 s on 32 vCPUs (AMD EPYC).", "r²SCAN relaxation of the perfect supercell, and band edges in the primitive cell, in our DFT code (168 atoms): 12 s on 32 vCPUs (AMD EPYC)."]}